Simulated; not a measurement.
{"formula": "CsH3Se2O8", "space_group": "P2_1/c", "property": "Bader charges", "method": {"name": "r²SCAN, with Bader's analysis of the density", "program": "our DFT code", "known_error": "In our tests on over 100 crystals, our DFT code's and VASP's mean charges of an element differed by 0.01 e in the median, and by about 0.3 e at most, in perchlorates, where our DFT code's match a calculation with all the electrons."}, "notes": ["Sites are numbered by element in the order of the structure's list, and are given only where an element's atoms differ by 0.05 e or more.", "A Bader charge is not an oxidation state: in a salt it's usually smaller, and in an alloy it also counts how the atoms share the space.", "Our own script averages the atoms' charges, and gives any maximum of the density on a bond between two like atoms of a non-metal or metalloid to those atoms.", "The remaining notes are on the crystal's structure and ground state.", "The gap in r²SCAN is typically 20 to 30% too narrow, by our tests."], "caution": "The crystal's structure or ground state is in some doubt; see the notes after the results.", "values": {"mean_charges_e": {"Cs": 0.94, "H": 0.66, "Se": 2.94, "O": -1.1}, "charges_of_unlike_sites_e": {"O1": -1.13, "O2": -1.06, "O3": -1.11, "O4": -1.04, "O5": -1.12, "O6": -1.1, "O7": -1.11, "O8": -1.13}, "mean_basin_volumes_Å3": {"Cs": 36.9, "H": 1.4, "Se": 8.8, "O": 18.5}}, "structure": {"cell": {"a": 7.81, "b": 13.019, "c": 8.411, "beta": 93.86}, "sites": [["Cs", "4e", 0.2251, 0.0567, 0.1666], ["H", "4e", 0.0943, 0.7443, 0.5958], ["H", "4e", 0.3316, 0.5473, 0.1129], ["H", "4e", 0.5321, 0.1512, 0.7473], ["Se", "4e", 0.2526, 0.1109, 0.6809], ["Se", "4e", 0.2448, 0.7032, 0.3181], ["O", "4e", 0.0706, 0.7038, 0.1805], ["O", "4e", 0.1072, 0.0701, 0.7911], ["O", "4e", 0.1639, 0.6576, 0.4768], ["O", "4e", 0.2223, 0.2118, 0.5741], ["O", "4e", 0.3041, 0.0167, 0.548], ["O", "4e", 0.3138, 0.679, 0.8422], ["O", "4e", 0.3903, 0.6287, 0.2489], ["O", "4e", 0.4332, 0.1215, 0.8082]], "relaxed_in": "r²SCAN", "starting_structure": "a measured one from the Crystallography Open Database"}, "ground_state": {"method": "r²SCAN", "program": "our DFT code", "energy_above_hull_meV_per_atom": 0, "magnetic_order": "none"}, "notes_on_the_results": {"notes": ["The basins leave out 3% of the cell, where the density is under 0.001 electrons per bohr³.", "The remaining notes are on the crystal's structure and ground state.", "Learned potentials relaxed some other structures of this formula and put them higher, and DFT didn't calculate them, so one may still be lower."]}, "run_times": {"this_property": ["Our DFT code, r²SCAN single point with Bader charges (56 atoms, 48 k-points): 47 s on 16 vCPUs (AMD EPYC)."]}}